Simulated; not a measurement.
{"material": "amorphous SiO₂/largely crystalline HfO₂ with an oxide layer of 50% Ac and 50% Ge", "family": "dipole layers between amorphous silica and largely crystalline hafnia", "design": {"dopant": "Ge", "codopant": "Ac", "share": 50}, "added_cations_1e14_per_cm2": {"Ac": 3.63, "Ge": 3.63}, "method": "Learned potentials made this structure. NEP89 quenched the two films, and PET-MAD relaxed them, and then, with every mass set to 25 u, melted the middle of the stack at 5000 K, held it at 3200 K for 4.5 ps, cooled it to 1400 K in 9 ps and then to 100 K, and relaxed it. r²SCAN at 500 eV (PAW, Γ point, dipole correction) then relaxed it for up to 12 steps, towards 0.12 eV/Å. Atoms tagged 0 stayed where the potentials put them, and those tagged 2 moved as one body. The undoped stacks' and crystalline oxides' values were calculated beforehand in the DFT code, with the same PAW files. A threshold shift is the vacuum step of a blank, which is the same stack with a layer of HfO₂, less this stack's.", "check_against_measurements": "This method missed its check: for six elements, differences between mean shifts were 0.32 V off, where 0.25 was allowed and predicting no change gives 0.44. That supports a large change's direction, and not its size. The other quantities are unchecked. No measured shift was compared for Ac. No measured shift was compared for Ge.", "limits": "There is no silicon channel, gate metal or fixed charge, and the layer was put at the interface by hand. The potentials have no explicit long-range electrostatics. PET-MAD's energies favour large dipoles more than r²SCAN's do, so it probably exaggerates differences between layers. The slab's free faces can set its gap. The melt's height is fixed by an assumed volume for each oxide, which the added thickness mostly repeats.", "note": "This is one small glass. Its step scatters from glass to glass by 0.6 to 1.2 V, depending on the layer, so only the mean of many is a prediction. A state's shares are as the DFT code divides it among the atoms, and another division would give other shares.", "zero_of_the_shifts": "The blank only adds HfO₂ to HfO₂, which should shift nothing, yet its vacuum step lies 0.26 ± 0.05 V from that of the stack with no layer, for an unknown cause. So the zero of these shifts is unsure by about that much, and those from the blank were mostly more negative than the measured ones.", "threshold_shift_of_all_cells_V": {"mean": -0.442, "standard_error": 0.082, "cells": 124, "mean_from_the_stack_with_no_layer": -0.177}, "r2SCAN": {"vacuum_step_hafnia_less_silica_eV": -2.777, "slab_gap_eV": 2.378, "highest_filled_state_shares": {"O": 0.95, "Si": 0.04, "Hf": 0.0, "Ac": 0.01, "Ge": 0.0}, "lowest_empty_state_shares": {"O": 0.52, "Si": 0.01, "Hf": 0.23, "Ac": 0.0, "Ge": 0.24}, "threshold_shift_V": 1.228, "largest_force_left_eV_per_angstrom": 0.078, "dopants": {"Ac": {"effective_coordination_number": 4.87, "oxygen_bond_angstrom": 2.483, "share_of_its_oxygens_on_Si": 0.58, "share_of_its_oxygens_on_Hf": 0.32}, "Ge": {"effective_coordination_number": 4.2, "oxygen_bond_angstrom": 1.787, "share_of_its_oxygens_on_Si": 0.33, "share_of_its_oxygens_on_Hf": 0.56}}, "Si_O_Si_bridges": 39, "oxygens_on_one_Si": 18, "O_O_bonds": 0}, "structure_from_the_learned_potentials": {"cell_angstrom": [10.5, 10.5, 30.0], "elements": "O O Si O O O O O O O Si O O O Si Si O O Si Si O O Si Si O O Si O Si Si O Si Si Si Si Si O Si Si O Si O Si O O O O O Si O O O O O O Si O O O O O O O Si O O Si O O O O O Hf O O Hf O O O O O Hf Hf Hf O Hf O O O O Hf O O O Hf O O Hf Hf O O O O O O O Hf O O O Hf Hf Hf O O O O O O O O Hf O O O Hf Hf Hf O Hf O Hf O O Hf O O O O Hf Hf Hf O O Ac Ge O O Ge O Ac O O O O Ge O O Ac O O O O Ge O Ac", "tags": "0101110100101101000010010111110001110000000001010000111101111101111110002112122122111122222122111122112112122111211221212211211212222112112212211111111111111111111111", "positions_angstrom": [[8.918, 8.432, 8.571], [3.351, 7.795, 15.021], [9.775, 1.052, 7.337], [7.96, 10.164, 10.221], [10.259, 9.032, 10.628], [7.46, 2.004, 11.064], [4.837, 8.443, 8.169], [0.537, 7.121, 12.359], [6.283, 1.078, 8.785], [0.777, 1.049, 6.75], [7.466, 7.437, 13.371], [5.702, 6.305, 5.74], [0.832, 1.331, 12.062], [4.921, 6.77, 10.208], [7.134, 6.383, 6.613], [0.539, 2.476, 16.367], [3.78, 4.45, 5.485], [2.109, 9.531, 5.625], [1.842, 8.138, 6.466], [5.511, 2.351, 8.139], [8.296, 6.226, 14.002], [2.535, 3.349, 7.439], [4.111, 5.93, 6.136], [9.022, 4.678, 10.564], [6.579, 3.515, 7.916], [7.135, 7.805, 16.986], [1.012, 2.713, 11.269], [4.111, 5.298, 12.248], [6.84, 9.06, 16.005], [9.33, 9.819, 9.509], [4.159, 5.885, 7.76], [8.142, 3.76, 7.638], [2.794, 3.078, 9.008], [9.681, 4.579, 17.538], [3.349, 4.029, 11.582], [9.829, 7.654, 11.443], [8.94, 2.442, 7.038], [2.239, 0.499, 6.323], [9.228, 8.556, 6.98], [8.087, 7.658, 6.211], [5.133, 6.892, 8.603], [8.111, 5.044, 6.613], [3.501, 2.99, 6.175], [4.367, 2.756, 9.208], [4.866, 2.257, 6.665], [10.294, 3.763, 11.005], [2.849, 6.98, 5.817], [6.608, 2.712, 13.54], [3.508, 9.333, 8.498], [3.264, 0.193, 7.604], [6.653, 6.576, 8.155], [2.259, 8.384, 8.035], [5.672, 0.094, 11.323], [1.835, 3.765, 12.285], [4.034, 2.624, 11.805], [7.749, 2.83, 12.416], [0.204, 7.961, 6.523], [2.837, 4.402, 10.038], [7.991, 4.37, 11.8], [4.106, 1.201, 14.397], [6.104, 7.066, 12.549], [1.639, 2.262, 15.177], [8.663, 4.085, 9.149], [6.734, 0.717, 10.353], [3.323, 9.737, 9.999], [9.335, 6.279, 10.647], [4.678, 6.766, 11.818], [1.706, 2.203, 9.848], [9.05, 6.046, 17.352], [9.102, 10.183, 6.728], [2.8, 1.732, 5.392], [9.939, 0.973, 8.957], [10.376, 8.059, 24.181], [5.158, 0.114, 20.933], [8.649, 5.287, 20.982], [6.876, 2.811, 24.184], [6.826, 5.767, 19.035], [1.629, 4.104, 24.555], [3.376, 1.336, 22.794], [8.29, 8.294, 19.443], [10.375, 9.31, 22.598], [3.376, 2.81, 24.181], [8.24, 1.28, 17.486], [1.564, 6.421, 19.217], [3.221, 1.808, 19.502], [4.835, 6.447, 19.322], [8.626, 1.665, 24.608], [3.376, 6.587, 22.796], [6.877, 6.586, 22.795], [8.625, 9.354, 24.556], [8.627, 5.474, 23.083], [8.477, 2.794, 20.407], [10.377, 6.588, 22.792], [1.625, 1.663, 24.606], [5.027, 1.307, 18.485], [4.577, 6.97, 17.459], [1.509, 9.347, 13.554], [10.113, 3.888, 20.596], [3.376, 8.06, 24.183], [5.126, 1.664, 24.607], [3.123, 7.441, 20.038], [1.983, 7.261, 17.479], [10.376, 1.337, 22.795], [5.5, 8.132, 20.213], [6.527, 2.025, 16.888], [5.127, 6.914, 24.608], [5.523, 2.502, 15.143], [6.875, 9.309, 22.599], [10.375, 4.061, 22.601], [7.066, 8.592, 14.46], [6.904, 9.57, 20.413], [10.29, 9.453, 20.415], [6.878, 8.059, 24.182], [1.67, 5.109, 20.954], [6.908, 0.389, 18.852], [5.122, 4.104, 24.556], [8.623, 4.106, 24.558], [0.201, 4.797, 18.8], [6.876, 1.337, 22.796], [5.447, 2.918, 19.668], [8.629, 6.913, 24.608], [5.126, 0.223, 23.083], [0.307, 7.67, 19.967], [1.23, 2.618, 20.545], [3.376, 4.06, 22.598], [3.289, 3.713, 20.458], [6.971, 4.1, 20.478], [1.625, 0.224, 23.08], [5.024, 5.094, 20.946], [5.126, 5.474, 23.083], [5.126, 9.354, 24.556], [8.625, 0.225, 23.082], [6.876, 4.059, 22.6], [3.286, 4.967, 18.887], [3.626, 9.329, 20.445], [1.624, 9.354, 24.554], [8.766, 3.307, 17.817], [10.473, 0.4, 18.959], [3.376, 9.308, 22.598], [10.376, 2.81, 24.184], [3.552, 8.662, 16.776], [1.625, 5.474, 23.083], [1.625, 6.914, 24.608], [4.882, 4.243, 15.32], [3.099, 5.41, 16.073], [2.167, 7.701, 13.567], [9.812, 1.497, 16.069], [5.341, 9.595, 16.3], [2.956, 1.147, 15.702], [7.971, 10.218, 16.257], [10.03, 0.199, 13.621], [8.581, 8.218, 12.379], [8.63, 10.399, 21.028], [1.72, 10.315, 20.731], [0.121, 4.119, 16.222], [7.901, 7.007, 18.293], [4.006, 1.984, 16.853], [9.112, 2.437, 13.216], [10.204, 4.971, 13.592], [3.499, 7.809, 12.322], [2.266, 10.203, 16.284], [1.656, 6.129, 14.299], [3.899, 9.966, 18.576], [1.453, 1.362, 19.315], [1.289, 2.336, 17.775], [3.487, 0.289, 11.985]]}, "structure_after_r2SCAN": {"cell_angstrom": [10.5, 10.5, 30.0], "elements": "O O Si O O O O O O O Si O O O Si Si O O Si Si O O Si Si O O Si O Si Si O Si Si Si Si Si O Si Si O Si O Si O O O O O Si O O O O O O Si O O O O O O O Si O O Si O O O O O Hf O O Hf O O O O O Hf Hf Hf O Hf O O O O Hf O O O Hf O O Hf Hf O O O O O O O Hf O O O Hf Hf Hf O O O O O O O O Hf O O O Hf Hf Hf O Hf O Hf O O Hf O O O O Hf Hf Hf O O Ac Ge O O Ge O Ac O O O O Ge O O Ac O O O O Ge O Ac", "tags": "0101110100101101000010010111110001110000000001010000111101111101111110002112122122111122222122111122112112122111211221212211211212222112112212211111111111111111111111", "positions_angstrom": [[8.918, 8.432, 8.571], [3.312, 7.918, 14.972], [9.775, 1.052, 7.337], [7.975, 10.198, 10.235], [10.272, 9.068, 10.605], [7.451, 2.055, 11.018], [4.837, 8.443, 8.169], [0.588, 7.145, 12.278], [6.283, 1.078, 8.785], [0.777, 1.049, 6.75], [7.468, 7.478, 13.322], [5.702, 6.305, 5.74], [0.802, 1.344, 12.044], [4.931, 6.771, 10.205], [7.134, 6.383, 6.613], [0.54, 2.665, 16.358], [3.78, 4.45, 5.485], [2.109, 9.531, 5.625], [1.842, 8.138, 6.466], [5.511, 2.351, 8.139], [8.27, 6.278, 13.994], [2.535, 3.349, 7.439], [4.111, 5.93, 6.136], [9.039, 4.709, 10.535], [6.579, 3.515, 7.916], [7.127, 8.003, 16.925], [1.001, 2.722, 11.255], [4.084, 5.338, 12.234], [6.84, 9.219, 15.888], [9.325, 9.84, 9.493], [4.159, 5.885, 7.76], [8.142, 3.76, 7.638], [2.794, 3.078, 9.008], [9.654, 4.765, 17.515], [3.344, 4.056, 11.569], [9.86, 7.674, 11.39], [8.94, 2.442, 7.038], [2.239, 0.499, 6.323], [9.228, 8.556, 6.98], [8.087, 7.658, 6.211], [5.133, 6.892, 8.603], [8.111, 5.044, 6.613], [3.501, 2.99, 6.175], [4.367, 2.756, 9.208], [4.866, 2.257, 6.665], [10.303, 3.793, 10.985], [2.849, 6.98, 5.817], [6.626, 2.772, 13.482], [3.508, 9.333, 8.498], [3.264, 0.193, 7.604], [6.653, 6.576, 8.155], [2.259, 8.384, 8.035], [5.695, 0.119, 11.359], [1.829, 3.775, 12.266], [4.063, 2.68, 11.815], [7.758, 2.887, 12.356], [0.204, 7.961, 6.523], [2.833, 4.412, 10.02], [8.0, 4.429, 11.768], [4.059, 1.34, 14.353], [6.081, 7.122, 12.545], [1.671, 2.525, 15.2], [8.663, 4.085, 9.149], [6.725, 0.736, 10.356], [3.33, 9.71, 10.0], [9.367, 6.302, 10.61], [4.656, 6.8, 11.805], [1.705, 2.208, 9.842], [9.078, 6.253, 17.315], [9.102, 10.183, 6.728], [2.8, 1.732, 5.392], [9.939, 0.973, 8.957], [10.434, 8.22, 24.12], [5.211, 0.289, 20.897], [8.698, 5.462, 20.924], [6.934, 2.972, 24.123], [6.849, 5.978, 18.984], [1.687, 4.265, 24.495], [3.434, 1.496, 22.733], [8.325, 8.495, 19.362], [10.432, 9.471, 22.537], [3.434, 2.97, 24.121], [8.207, 1.462, 17.366], [1.585, 6.611, 19.161], [3.265, 1.992, 19.456], [4.848, 6.644, 19.256], [8.684, 1.826, 24.547], [3.434, 6.747, 22.735], [6.935, 6.746, 22.735], [8.682, 9.515, 24.495], [8.684, 5.634, 23.022], [8.515, 2.963, 20.425], [10.435, 6.749, 22.731], [1.683, 1.824, 24.545], [5.042, 1.502, 18.385], [4.587, 7.172, 17.42], [1.414, 9.366, 13.538], [10.151, 4.048, 20.533], [3.434, 8.22, 24.122], [5.183, 1.824, 24.546], [3.146, 7.624, 20.006], [1.992, 7.469, 17.464], [10.433, 1.498, 22.734], [5.53, 8.333, 20.138], [6.506, 2.194, 16.785], [5.184, 7.074, 24.547], [5.494, 2.65, 15.023], [6.933, 9.47, 22.538], [10.433, 4.221, 22.54], [7.127, 8.706, 14.372], [6.95, 9.765, 20.326], [10.332, 9.616, 20.354], [6.935, 8.219, 24.122], [1.717, 5.283, 20.911], [6.931, 0.578, 18.777], [5.18, 4.265, 24.495], [8.68, 4.266, 24.497], [0.206, 4.987, 18.76], [6.934, 1.497, 22.735], [5.494, 3.111, 19.585], [8.686, 7.074, 24.547], [5.184, 0.384, 23.022], [0.318, 7.82, 19.952], [1.272, 2.786, 20.517], [3.434, 4.22, 22.537], [3.325, 3.903, 20.393], [7.015, 4.277, 20.384], [1.682, 0.385, 23.02], [5.079, 5.27, 20.896], [5.184, 5.635, 23.022], [5.183, 9.514, 24.495], [8.682, 0.386, 23.022], [6.933, 4.219, 22.539], [3.312, 5.155, 18.839], [3.678, 9.512, 20.365], [1.682, 9.515, 24.493], [8.695, 3.53, 17.844], [10.579, 0.526, 18.907], [3.434, 9.469, 22.538], [10.434, 2.97, 24.123], [3.538, 8.825, 16.659], [1.683, 5.635, 23.022], [1.682, 7.074, 24.547], [4.937, 4.408, 15.21], [3.14, 5.536, 16.015], [2.096, 7.741, 13.482], [9.821, 1.678, 16.079], [5.333, 9.74, 16.163], [2.933, 1.339, 15.662], [7.947, 10.4, 16.135], [9.886, 0.162, 13.494], [8.607, 8.229, 12.33], [8.68, 10.567, 20.973], [1.77, 10.484, 20.72], [0.077, 4.285, 16.215], [7.914, 7.209, 18.213], [3.985, 2.193, 16.807], [9.111, 2.496, 13.166], [10.203, 4.985, 13.529], [3.47, 7.832, 12.297], [2.266, 10.404, 16.287], [1.636, 6.203, 14.29], [3.95, 10.167, 18.518], [1.504, 1.544, 19.264], [1.271, 2.558, 17.784], [3.448, 0.305, 11.976]]}, "run_times": ["melt and quench of 2 cells with the learned potential PET-MAD, 64 runs (166 atoms): 2,563 to 6,130 s each on 4 vCPUs (AMD EPYC, Intel Xeon).", "r²SCAN relaxation, 128 runs (166 atoms): 280 to 3,673 s each on 16 vCPUs (AMD EPYC, Intel Xeon).", "HSE06 single point, 4 runs (166 atoms): 729 to 1,142 s each on 16 vCPUs (AMD EPYC)."]}